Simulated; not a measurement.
{"formula": "CoSi3P3", "space_group": "P2_1", "property": "surface energy and band edges", "of": {"face": "(0 0 1)", "termination": "Si, with SiP at 0.34 Å beneath it as cut"}, "method": {"name": "r²SCAN on a slab, with HSE06 for the band edges that are marked so", "program": "dft", "known_error": "In our tests on ten faces, ionisation energies were on average 0.4 eV off in HSE06 and 0.8 in r²SCAN, and up to 1.1 and 1.7 too low (MgO), and seven faces' affinities 0.3 and 0.4 eV off on average, and up to 0.9 and 1.2; the surface energy is untested."}, "notes": ["The slab has no spin, so any moment that Co would take up at the face is left out.", "The band edges are the crystal's own, and leave out the face's states in the gap.", "The cut breaks 5.9 Co–Si (2.32 Å) and 5.9 Si–P (2.27 Å) bonds per nm², for the two new faces together.", "The slab is bare and stoichiometric. A learned potential (PET-OMat) chose its cut and starting positions, from which r²SCAN relaxed it, with its middle held. A reconstruction may have been missed.", "The remaining notes are on the crystal's structure and ground state.", "The gap in r²SCAN is typically 20 to 30% too narrow, by our tests."], "caution": "Some of these results are doubtful; see the notes after them.", "structure": {"cell": {"a": 5.903, "b": 5.712, "c": 12.747, "beta": 90.1}, "sites": [["Co", "2a", 0.0078, 0, 0.3784], ["Co", "2a", 0.4811, 0.0689, 0.8852], ["Si", "2a", 0.0634, 0.5364, 0.9276], ["Si", "2a", 0.0792, 0.369, 0.4542], ["Si", "2a", 0.1734, 0.5051, 0.1805], ["Si", "2a", 0.3613, 0.9503, 0.4272], ["Si", "2a", 0.3723, 0.9707, 0.7227], ["Si", "2a", 0.473, 0.9375, 0.1717], ["P", "2a", 0.0252, 0.1264, 0.6739], ["P", "2a", 0.124, 0.1423, 0.9264], ["P", "2a", 0.1315, 0.1107, 0.2196], ["P", "2a", 0.3463, 0.5778, 0.6797], ["P", "2a", 0.4134, 0.6973, 0.9506], ["P", "2a", 0.4391, 0.5527, 0.4277]], "relaxed_in": "r²SCAN", "starting_structure": "a calculated one from the Materials Project", "slab": {"atoms": 56, "thickness_A": 25.5, "surface_cell": {"a": 5.71, "b": 5.9, "gamma": 90.0}}}, "values": {"surface_energy_J_per_m2": 1.46, "ionisation_energy_eV": 5.3, "electron_affinity_eV": 3.82, "ionisation_energy_hse06_eV": 5.5, "electron_affinity_hse06_eV": 3.61, "gap_at_face_eV": 0.33, "filled_surface_states_above_valence_top_eV": 0.76, "empty_surface_states_below_conduction_bottom_eV": 0.4, "tensile_surface_stress_averaged_over_directions_N_per_m": -0.7, "outer_atoms_move_out_from_slab_middle_A": {"Si": -0.41}}, "ground_state": {"method": "r²SCAN", "program": "dft", "energy_above_hull_meV_per_atom": 0, "magnetic_order": "none"}, "notes_on_the_results": {"notes": ["The band edges in HSE06 rest on its gap for the crystal, of 1.89 eV. If this gap lies between the filled and the empty d levels of Co, HSE06 may overstate it, since in pyrite it sets such levels over 1 eV farther apart than GW does (Zhang and Jiang, 2021, Front. Chem. 9, 747972).", "The surface stress isn't converged with thickness: a thinner slab gives -0.9 N/m.", "Another cut of this face gives 1.4 J/m²."]}, "run_times": {"this_property": ["The learned potential PET-OMat, first guess at the structure, which DFT may not use (28 atoms): 12 s on 4 vCPUs (AMD EPYC).", "The learned potential PET-OMat, screening and relaxations of candidate slabs, 3 runs (at most 128 atoms): from 74 s (1 face) to 9.2 min (13 faces) on 16 vCPUs, summing to 15 min.", "r²SCAN relaxation in a fixed cell (84 atoms, 3 k-points, cell with vacuum, 7 steps): 93 s on 4 vCPUs (Intel Xeon 6975P-C).", "r²SCAN relaxation in a fixed cell, 11 runs (cell with vacuum): from 18 s (28 atoms, 9 k-points, 6 steps) to 11 min (168 atoms, 14 k-points, 7 steps) on 16 vCPUs, summing to 32 min.", "r²SCAN single point, 19 runs: from 17 s (28 atoms, 25 k-points, cell with vacuum) to 13 min (168 atoms, 30 k-points, cell with vacuum) on 16 vCPUs (AMD EPYC), summing to 54 min.", "r²SCAN single point, 7 runs (28 atoms): from 28 s (9 k-points, cell with vacuum) to 41 s (75 k-points) on 4 vCPUs (AMD EPYC), summing to 3.8 min.", "r²SCAN single point with band energies, 4 runs: from 11 s (28 atoms, 50 k-points, bands at 1 k-point) to 5.1 min (140 atoms, 10 k-points, bands at 18 k-points, cell with vacuum) on 16 vCPUs (AMD EPYC), summing to 7.6 min.", "r²SCAN single point with band energies (28 atoms, 18 k-points, bands at 1 k-point): 23 s on 4 vCPUs (AMD EPYC).", "HSE06 single point with band energies (28 atoms, 50 k-points, bands at 9 k-points): 69 s on 32 vCPUs (AMD EPYC).", "HSE06 single point, 2 runs (cell with vacuum): 22 min (84 atoms, 3 k-points) and 3.3 h (112 atoms, 4 k-points) on 32 vCPUs.", "HSE06 single point, 3 runs (cell with vacuum): from 4.9 min (28 atoms, 9 k-points) to 47 min (56 atoms, 8 k-points) on 16 vCPUs (AMD EPYC), summing to 57 min.", "HSE06 single point, with its SCF unconverged (112 atoms, 4 k-points, cell with vacuum): 17 min on 32 vCPUs (Intel Xeon).", "Together these used 171 vCPU-hours.", "These runs were for 5 cuts of its faces together."]}}